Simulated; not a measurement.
{"formula": "Pb3Zr2TiO9", "space_group": "P3m1", "property": "Pockels effect", "method": {"name": "r²SCAN perturbation theory for χ⁽²⁾, the Raman tensors, the Born charges and the vibrations at Γ, in a clamped cell at 0 K and at low optical frequency", "program": "The DFT code, with our own scripts for combining those by Veithen, Gonze and Ghosez's formula", "known_error": "In our tests on ten bulk crystals with gaps over 1.5 eV in r²SCAN, a main entry was typically 16% from the measured one and 0.6 to 1.3 times it, but three or four times off against films of AlN and GaN, and other entries were rougher."}, "notes": ["r is in Voigt's notation, with x along a and z along c. Symmetry gives the entries that aren't listed, and all change sign in the inverted crystal.", "Each largest value is over all polarisations of the light and directions of the field. The field's sense, which isn't given, is the one that makes r positive, and its parts' signs follow that.", "A field E changes the refractive index n by −n³rE/2.", "Where a cation has a lone pair, as Pb, Bi and Sn can, r²SCAN can greatly overstate the polar distortion, as it did in PbTiO₃ and Sn₂P₂S₆.", "The values leave out spin–orbit coupling.", "The remaining notes are on the crystal's structure and ground state.", "In a wide-gap oxide of Ti, V, Nb, Ta, Mo or W, the gap in r²SCAN is typically 0 to 15% below the measured edge of absorption, by our tests.", "With spin–orbit coupling a gap in r²SCAN is usually too narrow, so it needn't be nearer the real one than the gap without."], "structure": {"cell": {"a": 5.787, "c": 7.201}, "sites": [["Pb", "1a", 0, 0, 0], ["Pb", "1b", "1/3", "2/3", 0.3345], ["Pb", "1c", "2/3", "1/3", 0.6543], ["Zr", "1a", 0, 0, 0.535], ["Zr", "1b", "1/3", "2/3", 0.88], ["Ti", "1c", "2/3", "1/3", 0.2056], ["O", "3d", 0.1593, 0.8407, 0.7409], ["O", "3d", 0.4997, 0.5003, 0.0823], ["O", "3d", 0.8225, 0.1775, 0.3996]], "relaxed_in": "r²SCAN", "starting_structure": "a calculated one from the Materials Project"}, "values": {"largest_r_pm_per_V": 17.6, "largest_n3r_pm_per_V": 248, "largest_n3r_over_the_permittivity_along_the_field_pm_per_V": 6.7, "of_the_largest_r": {"light_polarised": "at θ = 48° from z and φ = 30° from x", "field": "at θ = 60° from z and φ = 30° from x", "electrons_part_pm_per_V": 0.86, "ions_part_pm_per_V": 16.8, "clamped_permittivity_along_the_field": 110.0, "vibrations_that_give_most": [{"frequency_cm-1": 77, "part_pm_per_V": 7.5, "kinetic_energy": "46% on O and 40% on Pb"}, {"frequency_cm-1": 41, "part_pm_per_V": 2.97, "kinetic_energy": "90% on Pb"}, {"frequency_cm-1": 249, "part_pm_per_V": 1.87, "kinetic_energy": "50% on Zr and 48% on O"}]}, "of_the_largest_n3r_over_the_permittivity": {"light_polarised": "along c", "field": "along c", "refractive_index": 2.368, "r_pm_per_V": 13.6, "electrons_part_pm_per_V": 1.47, "ions_part_pm_per_V": 12.1, "clamped_permittivity_along_the_field": 26.9, "vibrations_that_give_most": [{"frequency_cm-1": 249, "part_pm_per_V": 5.87, "kinetic_energy": "50% on Zr and 48% on O"}, {"frequency_cm-1": 142, "part_pm_per_V": 2.12, "kinetic_energy": "38% on Pb, 35% on Zr and 20% on O"}]}, "r_pm_per_V": {"r33": -13.6, "r51": -11.2, "r22": 7.46, "r13": -5.04}, "electrons_parts_pm_per_V": {"r33": -1.47, "r51": -0.22, "r22": 0.61, "r13": -0.2}, "ions_parts_pm_per_V": {"r33": -12.1, "r51": -11.0, "r22": 6.86, "r13": -4.84}, "refractive_indices_for_light_polarised": {"across c": 2.452, "along c": 2.368}}, "ground_state": {"method": "r²SCAN", "program": "dft", "energy_above_hull_meV_per_atom": 36, "magnetic_order": "none"}, "notes_on_the_results": {"notes": ["The electrons' response keeps r²SCAN's own gap, which is about 3.5 eV on its k-mesh, though a mesh can miss the band edges. The cell is clamped, as above its acoustic resonances, so the part that a piezoelectric strain adds is left out.", "The product n³r is largest for about the same light and field as r.", "The remaining notes are on the crystal's structure and ground state.", "Another structure of this formula, one from the Materials Project in space group Cm, lies 9 meV per atom below the crystal."]}, "run_times": {"this_property": ["r²SCAN DFPT Raman tensors and χ⁽²⁾ with their ground state (15 atoms, 3×3×3 k-mesh, 180-point k-mesh for the density and further k-points of its own for the field's response): 70 s on 16 vCPUs (AMD EPYC).", "r²SCAN DFPT Γ-point phonons, permittivity and Born charges with their ground state (15 atoms, 4×4×4 k-mesh, further k-points of its own for the field's response): 24 s on 16 vCPUs (AMD EPYC 9R45).", "r²SCAN DFPT Γ-point phonons with their ground state (15 atoms, 240 k-points): 3.0 min on 4 vCPUs (AMD EPYC).", "Together these used 37 vCPU-minutes."]}}